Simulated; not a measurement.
{"formula": "Cu2ZnGa", "space_group": "Pmmn", "property": "plasma frequency and Fermi velocity", "method": {"name": "r²SCAN", "program": "The DFT code and BoltzTraP2 26.3.1", "known_error": "In our tests on 28 metals, its plasma frequencies missed the measured ones by 13% in the median and were mostly too high, most of all in the magnets Fe and FeSn, at 1.7 and 2.6 times the measured."}, "notes": ["BoltzTraP2 interpolated the bands from 832 irreducible k-points. The sums over the Fermi surface are at 300 K, without spin–orbit coupling. The plasma frequency is Drude's, unscreened. All electrons are taken to have one mean free path λ, which isn't calculated. Correlations that make electrons heavier are left out."], "values": {"plasma_frequency_eV": 7.73, "rms_fermi_velocity_1e5_m_per_s": 11.6, "resistivity_times_mean_free_path_1e-16_ohm_m2": 9.87, "lowest_plasma_frequency_eV": 7.27, "highest_plasma_frequency_eV": 8.36, "resistivity_times_mean_free_path_along_best_axis_1e-16_ohm_m2": 8.73, "resistivity_times_mean_free_path_along_worst_axis_1e-16_ohm_m2": 10.8}, "structure": {"origin_choice": 2, "cell": {"a": 4.203, "b": 5.388, "c": 4.52}, "sites": [["Cu", "4e", 0.25, 0.0007, 0.1738], ["Zn", "2a", 0.25, 0.25, 0.6834], ["Ga", "2b", 0.25, 0.75, 0.6873]], "relaxed_in": "r²SCAN", "starting_structure": "a calculated one from the Alexandria database"}, "ground_state": {"method": "r²SCAN", "program": "dft", "energy_above_hull_meV_per_atom": 23, "magnetic_order": "none"}, "notes_on_the_results": {"notes": ["The plasma frequency is 8.36 eV along a, 7.51 along b and 7.27 along c, with a root mean square of 7.73. On their own k-mesh, these sums have 0.22 states per eV and atom at the Fermi level.", "The resistivity times λ is 8.73 × 10⁻¹⁶ Ω m² along a, 10.3 along b and 10.8 along c, with a harmonic mean of 9.87."]}, "run_times": {"this_property": ["r²SCAN single point with band energies (8 atoms, 420 k-points, bands at 128 k-points): 15 s on 4 vCPUs (AMD EPYC).", "r²SCAN single point with band energies, 4 runs (8 atoms, 420 k-points): from 10 s (bands at 320 k-points) to 15 s (bands at 832 k-points) on 16 vCPUs (AMD EPYC), summing to 50 s.", "BoltzTraP2, band interpolation and Boltzmann transport, 3 runs (8 atoms, 5 bands): from 10 s (128 irreducible k-points) to 13 s (330 irreducible k-points) on 4 vCPUs (Intel Xeon), summing to 34 s.", "Together these used 17 vCPU-minutes."]}}